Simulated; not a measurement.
{"formula": "Hf2Mn2Al", "space_group": "P4/mbm", "property": "relaxed structure and formation energy", "method": {"name": "r²SCAN", "program": "dft", "known_error": "On magnetic metals in our tests, it missed measured formation enthalpies by 0.08 eV per atom and volumes by 2% on average. Its competing phases and elements may have used any of our builds. Put on one zero, their energies agreed within 0.13 meV per atom in nine of ten, but about one magnetic run in fifty ended in another state."}, "notes": ["The values with spin–orbit coupling rest on a further run, with no atom moved and the spins started along c. All the others leave it out.", "The hull is built from a list of measured and predicted phases of these elements, in the same method. Most of those were relaxed by a learned potential and then loosely by DFT, which in a few left the potential's cell as it was.", "In our tests the cohesive energies of 22 transition metals missed by 0.4 eV per atom on average, and a compound carries its elements' errors in proportion.", "The states at the Fermi level are averaged over about 0.1 eV.", "The formation energy is relative to hcp Hf, antiferromagnetic δ-Mn (lower in r²SCAN than its usual form) and fcc Al.", "Our list of phases has no other structure of this formula, so none was compared.", "r²SCAN can give a metal moments that are too large, or that the real one lacks, and can choose the wrong order.", "r²SCAN's large moments on Mn made several metals' volumes over 5% too large in our tests."], "structure": {"cell": {"a": 6.903, "c": 3.653}, "sites": [["Hf", "4g", 0.1691, 0.6691, 0], ["Mn", "4h", 0.3696, 0.8696, 0.5], ["Al", "2b", 0, 0, 0.5]], "relaxed_in": "r²SCAN", "before_relaxation": {"source": "a guess, made by putting other elements into a known structure and scaling its cell", "space_group": "P4/mbm", "cell": {"a": 7.123, "c": 3.254}, "sites": [["Hf", "4g", 0.1642, 0.6642, 0], ["Mn", "4h", 0.3738, 0.8738, 0.5], ["Al", "2b", 0, 0, 0.5]]}}, "values": {"formation_energy_eV_per_atom": -0.182, "energy_above_hull_meV_per_atom": 129, "cohesive_energy_eV_per_atom": 4.74, "band_gap_eV": 0.0, "states_at_fermi_level_per_eV_per_atom": 0.63, "unenhanced_sommerfeld_coefficient_mJ_per_K2_per_mol_of_atoms": 1.47, "density_g_per_cm3": 9.42, "volume_Å3_per_atom": 17.41, "magnetic_order": "ferromagnetic", "kind_of_order_is_decided_in_this_method": true, "net_moment_μB_per_formula_unit": 5.24, "formation_energy_with_spin_orbit_eV_per_atom": -0.185, "band_gap_with_spin_orbit_eV": 0.0, "states_at_fermi_level_with_spin_orbit_per_eV_per_atom": 0.61, "dimensions_of_bonding": 3, "is_polar": false, "nearest_neighbours_Å": {"Mn–Mn": 2.55, "Hf–Mn": 2.68, "Mn–Al": 2.71}, "neighbours": {"Hf": "6 Mn (2 at 2.68 and 4 at 2.77 Å), 4 Al at 3.15 Å and 7 Hf (1 at 3.30, 4 at 3.63 and 2 at 3.65 Å)", "Mn": "1 Mn at 2.55 Å, 6 Hf (2 at 2.68 and 4 at 2.77 Å) and 2 Al at 2.71 Å", "Al": "4 Mn at 2.71 Å and 8 Hf at 3.15 Å [distorted cuboctahedron]"}, "shortest_distances_of_other_pairs_Å": {"Al–Al": 3.65}, "lowest_mixture_of_other_formulas": [{"formula": "HfMn2", "space_group": "P6_3/mmc", "share_of_atoms": 0.56, "formation_energy_eV_per_atom": -0.192, "structure_is_from": "the Materials Project"}, {"formula": "Hf4Al3", "space_group": "P6/mmm", "share_of_atoms": 0.28, "formation_energy_eV_per_atom": -0.446, "structure_is_from": "the Materials Project"}, {"formula": "Hf2MnAl3", "space_group": "P6_3/mmc", "share_of_atoms": 0.16, "formation_energy_eV_per_atom": -0.489, "structure_is_from": "Alexandria"}], "energy_above_that_mixture_meV_per_atom": 129}, "notes_on_the_results": {"notes": ["DFT reaches this structure both by itself and after a learned potential has taken the relaxation's first steps. No distortion of lower symmetry was looked for, except any that an order of spins or orbitals brings, so the crystal may be unstable against one."]}, "run_times": {"relaxation_and_ground_state": ["The learned potential PET-OMat, first guess at the structure, which DFT may not use (10 atoms): 11 s on 4 vCPUs (AMD EPYC).", "r²SCAN single point, 11 runs (10 atoms, spin-polarised): from 19 s (54 k-points) to 80 s (252 k-points, light settings) on 4 vCPUs (Intel Xeon), summing to 7.4 min.", "r²SCAN single point, 11 runs (spin-polarised): from 15 s (20 atoms, 126 k-points, light settings) to 59 s (40 atoms, 64 k-points, light settings) on 16 vCPUs, summing to 5.1 min.", "r²SCAN relaxation, 5 runs (spin-polarised): from 12 s (10 atoms, 216 k-points, 2 steps) to 1.7 min (20 atoms, 108 k-points, 10 steps) on 16 vCPUs (Intel Xeon), summing to 4.5 min.", "r²SCAN relaxation, 2 runs (10 atoms, spin-polarised): 39 s (80 k-points, 4 steps) and 41 s (90 k-points, 8 steps) on 4 vCPUs (Intel Xeon).", "r²SCAN single point with band energies (10 atoms, 504 k-points, bands at 138 k-points, spin-polarised): 22 s on 16 vCPUs (AMD EPYC).", "r²SCAN single point with density of states (10 atoms, 108 k-points, 864-point k-mesh for the density of states, spin-polarised): 21 s on 16 vCPUs (Intel Xeon).", "r²SCAN+SOC single point with density of states (10 atoms, 108 k-points, 864-point k-mesh for the density of states): 49 s on 16 vCPUs (Intel Xeon).", "Together these used 3.6 vCPU-hours."]}}